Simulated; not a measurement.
{"what": "The least recoil energy that knocks SiF off a surface, as in sputtering and in the ion step of plasma atomic layer etching", "surface": "Si(100)-(2×1), with one H on each dimer atom, then modified (H replaced by F: 2 in the cell, or 1.7 per nm²)", "kick": "It's given to the group SiF, led by its Si, along the outward normal. All its atoms get the same velocity, whereas a real collision usually hits one. Of a recoil of the Si alone, only 60% would be the motion of the group as a whole, so its threshold could be quite different.", "series": "Other records change the material, its ending, the modifier, its coverage, the kicked atoms or the angle.", "method": "Born–Oppenheimer molecular dynamics in plane-wave PAW DFT, with r²SCAN in VASP, a cutoff of 400 eV and no dipole correction. It has a shifted 2×2 mesh, Gaussian smearing of 0.08 eV, whose free energy it follows, and the PAW files F, H and Si.", "search": "The kicked atoms are given one common velocity, and the rest start still, at 0 K. Velocity Verlet moves them on VASP's forces, with no thermostat and a time step that keeps each move under about 0.1 Å. As bonds stretch, the electrons are solved again from spin-polarised starts, and a lower state is taken. A trial near the threshold then goes back to about where that state became the lower. The energy that it still gains is added to the outward motion of the kicked atoms and their ligands. A trial ends once the leading atom has turned back, or has come clear, with whatever it carries, by 2.5 Å more than the covalent radii's sum and at least 4 Å, or by 0.8 Å less once it's over the whole slab and pulled by under 0.2 eV/Å. One that does neither in 1.6 ps or 700 steps, or that nears the slab's next image, counts as not leaving. One that is clear counts as leaving if it has energy to spare. That is its kinetic energy along the normal, less the binding that remains and the numerical drift of the total energy, of which a hot molecule, or one with atoms that weren't kicked, is charged only its rise's share. The binding comes from the slab and the fragment calculated apart, each neutral and as it stands. Kicks are tried until one that takes it off and one that doesn't lie within 6%. That assumes that a stronger kick never does less, which can fail where the atom runs into others or can take them with it. Where that seemed likely, a weaker kick was tried too.", "limits": "This is one site and one direction, and counts only the first flight. What leaves is taken to be neutral, and the electrons stay in their lowest state that was found. Their total spin is free to change, which a real flight may be too quick for, and would then cost more. There are no vibrations, which would spread the threshold, and no spin–orbit coupling, which would lower it for a heavy open-shell atom. It isn't the ion energy at which sputtering begins, since an ion passes on only part of its energy, and that has to be turned outwards.", "check_against_measurements": "Three thresholds in r²SCAN were checked against electron-beam damage. A threshold's largest part is the energy to free an atom, which was checked by 24 elements' cohesive energies, without zero-point or spin–orbit terms. In r²SCAN those are a mean of 0.36 eV (6%) off, and the differences between elements 0.51 eV (25%), of which 94% have the right sign. The three thresholds meet the marks that were set beforehand, but those differences miss theirs, of 20%, so a comparison between elemental solids is rough. Si's own cohesive energy is 4.67 eV, 0.2% over its sublimation enthalpy at 298 K (CODATA, 1989). Its bonds to other elements weren't checked.", "slab": "F₂H₂₂Si₅₆, over 118 Å². The slab was cut from the bulk crystal, with 7 atomic layers and an H-capped back. The lowest 2 layers and their H are held. Of the surface before its modification: This is the flat monohydride, whereas a wafer that was last cleaned in HF is rougher and richer in H. The modified layer is the lowest, in r²SCAN+rVV10 in our DFT code, of those that learned potentials proposed after 5,380 trial structures. A plasma leaves a layer that is less ordered, and often thicker. Its lattice is r²SCAN+rVV10's, from our DFT code. Its free atoms were relaxed in r²SCAN in VASP, to a largest force of 0.03 eV/Å.", "threshold_in_r²SCAN": {"eV": 8.46, "between_eV": [8.23, 8.683], "found": "as the middle of those two kicks, to within 2.7%", "the_Si_leaves_just_above_it_as": "SiF", "ratio_to_the_frozen_removal_energy": 1.32, "note": "After a kick of 8.23 eV, SiF turns back, with any bonds to the slab stretched far or broken. It then still has 1.0 eV of sideways motion, and wasn't followed further, so it might bounce off, and a kick under this threshold remove it in the end."}, "the_kicked_atoms": {"about": "In r²SCAN, before the kick. Bonds are judged by distance, up to 1.25 times the covalent radii's sum, but none is counted between a compound's cations, and only one for an H on a non-metal. Bader's charges scatter by about 0.1 e between like atoms, and divide a bond between the host's own atoms unreliably.", "kicked_mass_Da": 47.1, "depth_of_the_Si_under_the_highest_atom_Å": 1.51, "bonds_to_the_rest_Å": {"Si–Si": [2.35, 2.35, 2.41]}, "bonds_within_the_group_Å": {"Si–F": [1.62]}, "Bader_charges_e": {"the_kicked_Si": 0.77, "the_whole_group": -0.09, "mean_of_the_atoms_that_hold_it": {"Si": 0.2}}, "the_slab's_gap_on_these_k_points_eV": 1.64}, "frozen_removal_energy": {"about": "The energy to take the kicked atoms far away with every atom frozen, theirs and the slab's, as single points on the r²SCAN structure. The slab and the free atoms are each neutral, and each the lowest that a few starting spins led to. The other methods start from r²SCAN's electronic states, and only rVV10 has long-range dispersion. Nothing relaxes, so it's more than a desorption energy.", "eV": {"r²SCAN": 6.41, "r²SCAN+rVV10": 6.58, "PBEsol": 6.41, "RPBE": 5.69, "HSE06": 6.47}, "the_methods": "agree that it costs energy", "spread_eV": 0.88, "spread_%_of_r²SCAN's": 13.8, "moments_in_r²SCAN_μB": {"free SiF": 1, "the slab that is left": 1.0}}, "trials_in_r²SCAN": [{"kick_eV": 8.23, "outcome": "the Si turned back, while still moving fast sideways", "after_fs": 222, "steps_calculated": 155, "highest_rise_of_the_group's_centre_Å": 3.9, "gained_by_changes_of_spin_state_eV": 0.08, "drift_of_the_total_energy_%_of_the_kick": 0.6}, {"kick_eV": 8.683, "outcome": "SiF leaves", "after_fs": 153, "steps_calculated": 133, "highest_rise_of_the_group's_centre_Å": 4.4, "drift_of_the_total_energy_%_of_the_kick": 1.2}, {"kick_eV": 9.27, "outcome": "SiF leaves", "after_fs": 124, "steps_calculated": 92, "highest_rise_of_the_group's_centre_Å": 4.36, "drift_of_the_total_energy_%_of_the_kick": 0.8}], "tests_of_the_method": {"The frozen removal energy in r²SCAN on a Γ-centred 3×3 mesh": {"eV": 6.41, "difference_eV": 0.0, "difference_%": 0.0}}, "structure": {"about": "In Å, with atoms counted from 0.", "cell": [[10.872, 0.0, 0.0], [0.0, 10.872, 0.0], [0.0, 0.0, 24.4]], "symbols": ["Si", "Si", "Si", "Si", "Si", "Si", "Si", "Si", "Si", "Si", "Si", "Si", "Si", "Si", "Si", "Si", "H", "H", "H", "H", "H", "H", "H", "H", "H", "H", "H", "H", "H", "H", "H", "H", "Si", "Si", "Si", "Si", "Si", "Si", "Si", "Si", "Si", "Si", "Si", "Si", "Si", "Si", "Si", "Si", "Si", "Si", "Si", "Si", "H", "F", "H", "H", "Si", "Si", "Si", "Si", "Si", "Si", "Si", "Si", "Si", "Si", "Si", "Si", "Si", "Si", "Si", "Si", "Si", "Si", "Si", "Si", "H", "F", "H", "H"], "positions": [[5.436, 5.436, 2.928], [8.154, 8.154, 2.928], [5.436, 0.0, 2.928], [8.154, 2.718, 2.928], [0.0, 5.436, 2.928], [2.718, 8.154, 2.928], [0.0, 0.0, 2.928], [2.718, 2.718, 2.928], [9.513, 6.795, 4.287], [1.359, 9.513, 4.287], [9.513, 1.359, 4.287], [1.359, 4.077, 4.287], [4.077, 6.795, 4.287], [6.795, 9.513, 4.287], [4.077, 1.359, 4.287], [6.795, 4.077, 4.287], [4.63, 4.63, 2.006], [6.242, 6.242, 2.006], [7.348, 7.348, 2.006], [8.959, 8.959, 2.006], [4.632, 10.068, 2.0], [6.239, 0.804, 2.0], [7.35, 1.914, 2.0], [8.957, 3.522, 2.0], [0.804, 6.239, 2.0], [10.068, 4.632, 2.0], [3.522, 8.957, 2.0], [1.914, 7.35, 2.0], [0.806, 0.806, 2.006], [10.066, 10.066, 2.006], [1.912, 1.912, 2.006], [3.524, 3.524, 2.006], [8.177, 5.413, 5.643], [0.022, 8.132, 5.643], [8.129, 0.025, 5.643], [10.852, 2.738, 5.643], [1.357, 6.797, 7.084], [4.078, 9.511, 7.078], [1.361, 1.357, 6.922], [4.075, 4.079, 6.915], [-0.004, 5.435, 8.48], [2.719, 8.158, 8.48], [-0.008, 0.002, 8.236], [2.716, 2.726, 8.236], [4.149, 6.725, 9.727], [6.865, 9.441, 9.727], [3.996, 1.429, 9.723], [6.725, 4.159, 9.723], [3.21, 4.943, 10.945], [5.937, 7.653, 10.948], [2.204, 0.515, 10.95], [4.916, 3.238, 10.914], [2.853, 5.301, 12.347], [5.327, 2.826, 12.427], [2.586, 0.132, 12.338], [5.559, 8.031, 12.339], [13.612, -0.023, 5.643], [5.458, 2.696, 5.643], [13.565, -5.411, 5.643], [16.287, -2.698, 5.643], [6.793, 1.361, 7.084], [9.514, 4.076, 7.078], [6.797, -4.079, 6.922], [9.511, -1.357, 6.915], [5.432, -0.001, 8.48], [8.155, 2.722, 8.48], [5.427, -5.434, 8.236], [8.152, -2.71, 8.236], [9.584, 1.289, 9.727], [12.3, 4.006, 9.727], [9.431, -4.006, 9.723], [12.161, -1.277, 9.723], [8.646, -0.492, 10.945], [11.373, 2.217, 10.948], [7.639, -4.921, 10.95], [10.352, -2.198, 10.914], [8.288, -0.134, 12.347], [10.763, -2.61, 12.427], [8.021, -5.304, 12.338], [10.995, 2.595, 12.339]], "held_atoms": [0, 1, 2, 3, 4, 5, 6, 7, 8, 9, 10, 11, 12, 13, 14, 15, 16, 17, 18, 19, 20, 21, 22, 23, 24, 25, 26, 27, 28, 29, 30, 31], "kicked_atoms": [51, 53], "direction_of_the_kick": [0, 0, 1], "moves_of_over_0.2_Å_by_the_end_of_the_trial_at_8.683_eV": {"Si 43": [0.1, 0.12, 0.21], "Si 44": [-0.12, -0.02, 0.33], "Si 46": [0.37, 0.23, -0.01], "Si 47": [-0.24, -0.37, -0.02], "Si 48": [-0.31, 0.31, 0.58], "Si 50": [0.29, 0.19, 0.01], "Si 51": [-0.36, 0.35, 4.55], "H 52": [-0.74, 0.75, 0.17], "F 53": [-1.65, 1.58, 4.19], "H 54": [0.23, 0.12, 0.01], "H 55": [0.25, -0.12, 0.17], "Si 66": [-0.12, -0.1, 0.21], "Si 69": [0.02, 0.12, 0.34], "Si 70": [-0.06, -0.15, 0.13], "Si 71": [0.15, 0.06, 0.13], "Si 74": [-0.19, -0.29, 0.01], "H 78": [-0.12, -0.23, 0.01], "H 79": [0.12, -0.25, 0.17]}}, "run_times": ["r²SCAN relaxation in VASP (80 atoms): 306 s on 32 vCPUs (AMD EPYC).", "single point in VASP (r²SCAN), 7 runs (78 to 80 atoms): 95 to 921 s each on 32 vCPUs (AMD EPYC, Intel Xeon).", "single points of a free atom or molecule in VASP, in several spin states (r²SCAN), 4 runs (2 atoms): 29 to 61 s each on 16 vCPUs (AMD EPYC, Intel Xeon).", "a leg of a r²SCAN trajectory in VASP, 10 runs (80 atoms): 869 to 4,825 s each on 32 vCPUs (AMD EPYC, Intel Xeon).", "single points in VASP (r²SCAN, r²SCAN+rVV10, PBEsol, RPBE), 2 runs (78 to 80 atoms): 133 to 246 s each on 32 vCPUs (AMD EPYC, Intel Xeon).", "single points of a free atom or molecule in VASP, in several spin states (r²SCAN, r²SCAN+rVV10, PBEsol, RPBE) (2 atoms): 53 s on 16 vCPUs (AMD EPYC).", "r²SCAN single point in VASP, with Bader's charges by critic2 (80 atoms): 104 s on 32 vCPUs (AMD EPYC).", "single points in VASP (r²SCAN, HSE06), 2 runs (78 to 80 atoms): 726 to 1,384 s each on 32 vCPUs (AMD EPYC).", "single points of a free atom or molecule in VASP, in several spin states (r²SCAN, HSE06) (2 atoms): 55 s on 16 vCPUs (AMD EPYC)."]}